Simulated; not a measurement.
{"material": "P-3m1 Sb₂Te(0001) on Fm-3m NiSi₂(111)", "family": "joints between two conductors", "design": {"substrate": "NiSi2", "film": "Sb2Te", "fit": 1}, "method": "One abrupt interface between two stoichiometric slabs in vacuum, at 0 K, with the film strained to the substrate. Indices are on the axes of each space group's standard setting. Each crystal was relaxed beforehand in r²SCAN+rVV10 in VASP. The learned potential PET-MAD ranked its faces and endings, and with D3 chose the arrangement, and but for magnetic metals and some other magnets set the film's thinning and inner displacements and each slab's far face, which DFT holds as they are. r²SCAN+rVV10 in our DFT code (PAW, 480 eV, dipole correction) relaxed up to 6 Å on each side of the interface, and the same atoms of each slab alone, for up to three pairs of endings. The values are those of the pair with the highest work of separation less the cost of its two cuts, which is the potential's less what the bare slabs gain in DFT.", "check_against_measurements": {"summary": "The works were compared with published values for 30 pairs. The 6 pairs of solid elements, whose values rest on estimated surface energies, were 0.27 J/m² off (root mean square), but the 24 of a metal on a carbide, nitride or boride, mostly measured as liquid drops and then raised by 28% (the median by which the solid metals' calculated surface energies exceed their liquids' measured surface tensions), were 1.3 J/m² too high on average, and their differences hardly beat predicting none (1.15 against 1.26 J/m²). The work functions of 41 faces, nearly all of elements, were 0.31 eV off, and 0.11 eV too low on average. Works between other compounds, and the distance, are unchecked. About a fifth of the library was added after this comparison: most of its magnets, ordered alloys and semimetals, every crystal of over 24 atoms, and those with Pr, Nd or a noble gas.", "properties": {"work of separation": {"bar": "missed, with an error in a change of 1.18 J/m², against a bar of 0.45 and 1.44 for predicting no change", "least_change_taken_as_resolved": "1.45 J/m²"}, "contact potential": {"bar": "missed, with an error in a change of 0.41 eV, against a bar of 0.30 and 0.82 for predicting no change", "least_change_taken_as_resolved": "0.45 eV"}}}, "warnings": ["Nothing tests how far the two crystals would react in time, or whether this interface could be grown. Other faces, endings or oxygen contents can give very different values."], "caution": "Some of these results are doubtful; see the notes after them.", "substrate": {"formula": "NiSi2", "space_group": "Fm-3m", "lattice_lengths_A": [5.375, 5.375, 5.375], "face": "(111)", "cells_in_the_ending": 1, "outer_planes_before_relaxing": "Si, Ni at 0.8 Å, Si at 1.6 Å", "on_the_relaxed_bare_face": "each element's outermost atom lies at a depth of 0.0 Å for Si and 0.7 Å for Ni", "bare_work_function_eV": 4.66}, "film": {"formula": "Sb2Te", "space_group": "P-3m1", "lattice_lengths_A": [4.316, 4.316, 17.768], "face": "(0001)", "cells_in_the_ending": 1, "outer_planes_before_relaxing": "Sb, Sb at 1.5 Å", "on_the_relaxed_bare_face": "each element's outermost atom lies at a depth of 0.0 Å for Sb and 7.9 Å for Te", "note": "The lattice lengths are the unstrained crystal's, and the bare levels the strained film's.", "bare_work_function_eV": 4.33}, "fit": "7 cells of Sb₂Te(0001) on 9 of NiSi₂(111), with [41-50] along [10-1], in 112.6 Å² and 171 atoms; the film is strained by −0.1% and −0.1% in the plane and +0.4% along its normal", "values": {"work_of_separation_J_per_m2": 0.68, "shortest_distance_across_A": 2.7, "contact_potential_eV": -0.33}, "standard_errors": {"contact_potential_eV": 0.06}, "definitions": {"work_of_separation_J_per_m2": "The energy to part the interface into two relaxed slabs, with the film still strained.", "shortest_distance_across_A": "The shortest distance between an atom of the substrate and one of the film.", "contact_potential_eV": "The film's work function less the substrate's, on the bare faces that join.", "standard_errors": "Rough allowances for tied endings, a field in a slab, charge in r²SCAN's bands or a semimetal's gap on the k-mesh. They aren't statistical, and leave out the method's own error."}, "search": ["the learned potential PET-MAD, with D3's dispersion, relaxed 32 placings of 2 pairs of endings, and has a work of separation of 0.82 J/m² for this one", "NiSi₂ ends, before relaxing and in one cell of its face, in Si, Ni at 0.8 Å, Si at 1.6 Å", "Sb₂Te ends, before relaxing and in one cell of its face, in Sb, Sb at 1.5 Å"], "other_endings": ["in the same DFT with Sb₂Te ending in Te, Sb at 1.7 Å, which ranks 0.19 J/m² behind: contact potential −0.28 eV and work of separation 0.48 J/m², with a bare work function of 4.38 eV for Sb₂Te and Te–Si nearest across (its joined cell's furthest atom, of Te, moved 0.16 Å)"], "bonding": "shortest distance across 2.70 Å (Sb–Si, the film's atom first); contacts within 1.17 times their covalent radii and 0.7 Å of both atoms' shortest: Sb–Si 5.3 per nm² at 2.70–2.90 Å, Sb–Ni 0.9 per nm² at 2.78 Å", "structure": {"cell_A": [[11.401, 0.0, 0.0], [-5.701, 9.874, 0.0], [0.0, 0.0, 43.2]], "symbols": "Si Ni Si Si Ni Si Si Ni Si Si Ni Si Si Ni Si Si Ni Si Si Ni Si Si Ni Si Si Ni Si Si Ni Si Si Ni Si Si Ni Si Si Ni Si Si Ni Si Si Ni Si Si Ni Si Si Ni Si Si Ni Si Si Ni Si Si Ni Si Si Ni Si Si Ni Si Si Ni Si Si Ni Si Si Ni Si Si Ni Si Si Ni Si Si Ni Si Si Ni Si Si Ni Si Si Ni Si Si Ni Si Si Ni Si Si Ni Si Si Ni Si Si Ni Si Te Sb Te Sb Te Sb Sb Sb Sb Te Sb Te Sb Te Sb Sb Sb Sb Te Sb Te Sb Te Sb Sb Sb Sb Te Sb Te Sb Te Sb Sb Sb Sb Te Sb Te Sb Te Sb Sb Sb Sb Te Sb Te Sb Te Sb Sb Sb Sb Te Sb Te Sb Te Sb Sb Sb Sb", "substrate_atoms": 108, "positions_from_the_learned_potential_A": [[-0.0, 2.2, 7.49], [11.4, 0.0, 8.25], [1.9, 1.1, 8.97], [11.4, 0.0, 10.54], [1.9, 1.1, 11.33], [-0.0, 2.2, 12.08], [1.9, 1.1, 13.64], [-0.01, 2.19, 14.39], [5.7, 9.87, 15.15], [-0.05, 2.19, 16.74], [5.7, 9.87, 17.4], [1.91, 1.04, 18.24], [-1.9, 5.49, 7.49], [9.5, 3.3, 8.25], [-0.0, 4.39, 8.97], [9.5, 3.29, 10.54], [-0.0, 4.39, 11.33], [-1.9, 5.49, 12.08], [-0.01, 4.39, 13.65], [-1.9, 5.5, 14.41], [-1.91, 3.31, 15.16], [-1.91, 5.53, 16.8], [9.45, 3.35, 17.42], [0.01, 4.31, 18.33], [-3.8, 8.78, 7.49], [7.6, 6.59, 8.25], [-1.9, 7.68, 8.97], [7.6, 6.58, 10.54], [-1.9, 7.68, 11.33], [-3.8, 8.78, 12.08], [-1.89, 7.69, 13.65], [-3.79, 8.79, 14.39], [-3.81, 6.59, 15.16], [-3.77, 8.82, 16.74], [7.56, 6.64, 17.43], [-1.97, 7.7, 18.33], [3.8, 2.2, 7.49], [3.8, 0.0, 8.25], [5.7, 1.1, 8.97], [3.8, 0.0, 10.54], [5.7, 1.1, 11.33], [3.8, 2.2, 12.08], [5.7, 1.09, 13.65], [3.8, 2.19, 14.39], [-1.88, 9.87, 15.16], [3.79, 2.19, 16.75], [3.88, 0.01, 17.42], [5.75, 1.12, 18.23], [1.9, 5.49, 7.49], [1.9, 3.3, 8.25], [3.8, 4.39, 8.97], [1.9, 3.29, 10.54], [3.8, 4.39, 11.33], [1.9, 5.49, 12.08], [3.79, 4.39, 13.65], [1.89, 5.48, 14.41], [1.89, 3.28, 15.16], [1.86, 5.45, 16.8], [1.86, 3.22, 17.43], [3.8, 4.33, 18.23], [-0.0, 8.78, 7.49], [-0.0, 6.59, 8.25], [1.9, 7.68, 8.97], [-0.0, 6.58, 10.54], [1.9, 7.68, 11.33], [-0.0, 8.78, 12.08], [1.9, 7.67, 13.65], [0.01, 8.77, 14.41], [0.0, 6.58, 15.2], [0.05, 8.76, 16.8], [-0.0, 6.58, 17.49], [1.96, 7.72, 18.33], [7.6, 2.2, 7.49], [7.6, 0.0, 8.25], [9.5, 1.1, 8.97], [7.6, 0.0, 10.54], [9.5, 1.1, 11.33], [7.6, 2.2, 12.08], [9.5, 1.09, 13.64], [7.6, 2.19, 14.39], [1.91, 9.87, 15.17], [7.61, 2.18, 16.76], [1.98, 9.87, 17.44], [9.55, 1.13, 18.24], [5.7, 5.49, 7.49], [5.7, 3.3, 8.25], [7.6, 4.39, 8.97], [5.7, 3.29, 10.54], [7.6, 4.39, 11.33], [5.7, 5.49, 12.08], [7.6, 4.39, 13.65], [5.7, 5.49, 14.39], [5.7, 3.29, 15.15], [5.7, 5.49, 16.76], [5.7, 3.29, 17.41], [7.56, 4.42, 18.23], [3.8, 8.78, 7.49], [3.8, 6.59, 8.25], [5.7, 7.68, 8.97], [3.8, 6.58, 10.54], [5.7, 7.68, 11.33], [3.8, 8.78, 12.08], [5.71, 7.68, 13.64], [3.8, 8.76, 14.39], [3.79, 6.57, 15.16], [3.82, 8.72, 16.74], [3.77, 6.5, 17.42], [5.64, 7.7, 18.24], [1.63, 8.46, 35.71], [-0.81, 8.94, 34.03], [6.52, 0.94, 32.06], [1.63, 8.46, 30.14], [-0.81, 8.93, 28.45], [6.52, 0.93, 25.87], [1.61, 8.48, 24.34], [-0.8, 8.94, 22.12], [6.53, 0.98, 20.75], [-2.44, 7.05, 35.71], [6.52, 7.52, 34.03], [-3.26, 9.4, 32.06], [-2.44, 7.05, 30.14], [6.52, 7.52, 28.45], [-3.26, 9.4, 25.87], [-2.45, 7.02, 24.34], [6.47, 7.61, 22.22], [-3.25, 9.39, 20.55], [0.82, 4.23, 35.71], [-1.63, 4.7, 34.03], [0.0, 6.58, 32.06], [0.82, 4.23, 30.14], [-1.63, 4.7, 28.45], [0.0, 6.58, 25.87], [0.84, 4.23, 24.34], [-1.63, 4.7, 22.13], [0.01, 6.58, 20.25], [4.89, 5.64, 35.71], [2.44, 6.11, 34.03], [4.07, 7.99, 32.06], [4.89, 5.64, 30.14], [2.45, 6.11, 28.45], [4.07, 7.99, 25.87], [4.85, 5.67, 24.31], [2.45, 6.09, 22.13], [4.07, 7.98, 20.56], [8.15, 2.82, 35.71], [5.7, 3.29, 34.03], [7.33, 5.17, 32.06], [8.15, 2.82, 30.14], [5.7, 3.29, 28.45], [7.33, 5.17, 25.87], [8.19, 2.82, 24.31], [5.71, 3.29, 22.28], [7.3, 5.15, 20.75], [5.7, 9.87, 35.71], [8.96, 0.47, 34.03], [-0.81, 2.35, 32.06], [-5.7, 9.87, 30.14], [8.96, 0.47, 28.45], [-0.81, 2.34, 25.87], [5.7, 9.87, 24.32], [9.07, 0.46, 22.22], [-0.81, 2.36, 20.55], [4.07, 1.41, 35.71], [1.63, 1.88, 34.03], [3.26, 3.76, 32.06], [4.07, 1.41, 30.14], [1.63, 1.88, 28.45], [3.26, 3.75, 25.87], [4.06, 1.36, 24.31], [1.57, 1.79, 22.21], [3.29, 3.73, 20.75]], "relaxed_positions_A": [[-0.0, 2.2, 7.49], [11.4, 0.0, 8.25], [1.9, 1.1, 8.97], [11.4, 0.0, 10.54], [1.9, 1.1, 11.33], [-0.0, 2.2, 12.08], [1.88, 1.12, 13.65], [-0.04, 2.2, 14.4], [5.68, 9.88, 15.19], [-0.07, 2.21, 16.77], [5.68, 9.89, 17.44], [1.89, 1.07, 18.23], [-1.9, 5.49, 7.49], [9.5, 3.3, 8.25], [-0.0, 4.39, 8.97], [9.5, 3.29, 10.54], [-0.0, 4.39, 11.33], [-1.9, 5.49, 12.08], [-0.03, 4.4, 13.65], [-1.93, 5.51, 14.41], [-1.93, 3.32, 15.2], [-1.95, 5.54, 16.81], [9.43, 3.35, 17.45], [-0.02, 4.37, 18.3], [-3.8, 8.78, 7.49], [7.6, 6.59, 8.25], [-1.9, 7.68, 8.97], [7.6, 6.58, 10.54], [-1.9, 7.68, 11.33], [-3.8, 8.78, 12.08], [-1.91, 7.7, 13.65], [-3.8, 8.8, 14.4], [-3.83, 6.61, 15.2], [-3.8, 8.83, 16.77], [7.54, 6.64, 17.45], [-1.96, 7.71, 18.31], [3.8, 2.2, 7.49], [3.8, 0.0, 8.25], [5.7, 1.1, 8.97], [3.8, 0.0, 10.54], [5.7, 1.1, 11.33], [3.8, 2.2, 12.08], [5.69, 1.1, 13.65], [3.78, 2.21, 14.39], [-1.89, 9.89, 15.19], [3.77, 2.21, 16.78], [3.84, 0.03, 17.44], [5.72, 1.12, 18.22], [1.9, 5.49, 7.49], [1.9, 3.3, 8.25], [3.8, 4.39, 8.97], [1.9, 3.29, 10.54], [3.8, 4.39, 11.33], [1.9, 5.49, 12.08], [3.78, 4.4, 13.65], [1.87, 5.47, 14.41], [1.88, 3.28, 15.2], [1.85, 5.47, 16.8], [1.85, 3.25, 17.46], [3.77, 4.36, 18.22], [-0.0, 8.78, 7.49], [-0.0, 6.59, 8.25], [1.9, 7.68, 8.97], [-0.0, 6.58, 10.54], [1.9, 7.68, 11.33], [-0.0, 8.78, 12.08], [1.89, 7.67, 13.65], [0.01, 8.78, 14.41], [-0.01, 6.59, 15.19], [0.02, 8.79, 16.81], [-0.03, 6.6, 17.43], [1.91, 7.71, 18.3], [7.6, 2.2, 7.49], [7.6, 0.0, 8.25], [9.5, 1.1, 8.97], [7.6, 0.0, 10.54], [9.5, 1.1, 11.33], [7.6, 2.2, 12.08], [9.48, 1.09, 13.65], [7.58, 2.2, 14.4], [1.9, 9.88, 15.2], [7.58, 2.2, 16.78], [1.94, 9.89, 17.46], [9.51, 1.15, 18.23], [5.7, 5.49, 7.49], [5.7, 3.3, 8.25], [7.6, 4.39, 8.97], [5.7, 3.29, 10.54], [7.6, 4.39, 11.33], [5.7, 5.49, 12.08], [7.59, 4.4, 13.65], [5.69, 5.49, 14.39], [5.68, 3.3, 15.19], [5.68, 5.5, 16.77], [5.68, 3.31, 17.45], [7.55, 4.43, 18.22], [3.8, 8.78, 7.49], [3.8, 6.59, 8.25], [5.7, 7.68, 8.97], [3.8, 6.58, 10.54], [5.7, 7.68, 11.33], [3.8, 8.78, 12.08], [5.7, 7.69, 13.65], [3.79, 8.76, 14.4], [3.77, 6.57, 15.19], [3.8, 8.75, 16.77], [3.75, 6.54, 17.44], [5.63, 7.7, 18.22], [1.64, 8.47, 35.88], [-0.8, 8.95, 34.2], [6.53, 0.95, 32.23], [1.64, 8.47, 30.31], [-0.8, 8.94, 28.61], [6.53, 0.95, 26.04], [1.63, 8.48, 24.52], [-0.81, 8.91, 22.12], [6.51, 0.99, 20.8], [-2.43, 7.06, 35.88], [6.53, 7.54, 34.2], [-3.24, 9.41, 32.23], [-2.43, 7.06, 30.31], [6.53, 7.53, 28.61], [-3.24, 9.41, 26.04], [-2.43, 7.04, 24.51], [6.45, 7.6, 22.24], [-3.26, 9.39, 20.6], [0.83, 4.24, 35.88], [-1.62, 4.72, 34.2], [0.01, 6.59, 32.23], [0.83, 4.24, 30.31], [-1.61, 4.71, 28.61], [0.01, 6.59, 26.04], [0.85, 4.24, 24.51], [-1.6, 4.71, 22.15], [-0.01, 6.58, 20.21], [4.9, 5.65, 35.88], [2.46, 6.13, 34.2], [4.09, 8.0, 32.23], [4.9, 5.65, 30.31], [2.46, 6.12, 28.61], [4.09, 8.0, 26.04], [4.87, 5.67, 24.47], [2.39, 6.13, 22.15], [4.06, 8.01, 20.63], [8.16, 2.83, 35.88], [5.71, 3.3, 34.2], [7.34, 5.18, 32.23], [8.16, 2.83, 30.31], [5.72, 3.3, 28.61], [7.34, 5.18, 26.04], [8.2, 2.85, 24.47], [5.69, 3.3, 22.31], [7.32, 5.15, 20.82], [5.72, 9.88, 35.88], [8.97, 0.48, 34.2], [-0.8, 2.36, 32.23], [-5.69, 9.88, 30.31], [8.97, 0.48, 28.61], [-0.8, 2.36, 26.04], [5.71, 9.88, 24.49], [9.04, 0.48, 22.25], [-0.8, 2.34, 20.63], [4.09, 1.42, 35.88], [1.64, 1.89, 34.2], [3.27, 3.77, 32.23], [4.09, 1.42, 30.31], [1.64, 1.89, 28.61], [3.27, 3.77, 26.04], [4.08, 1.38, 24.48], [1.61, 1.79, 22.25], [3.28, 3.77, 20.81]], "largest_force_eV_per_A": 0.022}, "notes_on_the_results": {"warnings": ["Sb₂Te has few states at its Fermi level, which its faces, strain or doping can therefore move, and it's calculated without spin–orbit coupling. On this k-mesh its slab shows a gap of 0.13 eV, within which that level is unsure, and the standard errors allow half of it."]}, "run_times": ["structure search with the learned potential PET-MAD and D3 (171 atoms): 249 s on 16 vCPUs (AMD EPYC).", "r²SCAN+rVV10 relaxation of a slab in our DFT code, 5 runs (63 to 171 atoms): 37 to 961 s each on 16 vCPUs (Intel Xeon).", "r²SCAN+rVV10 single point of a slab in our DFT code, 2 runs (171 atoms): 786 to 810 s each on 60 vCPUs (Intel Xeon).", "r²SCAN+rVV10 single point of a slab in our DFT code, 3 runs (63 to 108 atoms): 70 to 204 s each on 16 vCPUs (AMD EPYC, Intel Xeon)."]}